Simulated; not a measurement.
{"material": "amorphous Si₀.₈Sr₀.₂O₁.₈ on GaN", "family": "amorphous insulators on GaN and silicon carbide", "design": {"channel": "GaN", "host": "Si", "guest": "Sr", "share": 0.2, "nitrogen": 0}, "what": "one periodic stack of amorphous Si₀.₈Sr₀.₂O₁.₈ and GaN(0001), with two interfaces", "formula": "Ga120Sr8H18N120O81Si32", "method": "Quenched from the melt with the learned potential PET-MAD, and partly relaxed in r²SCAN with the channel's inner planes held. The barriers use this stack's line-up, HSE06 edges for the channel, and dielectric-dependent PBE0 edges for the vibrating glass. The channel is two mirrored halves, whose backs are capped with hydrogen and face each other across a gap.", "check_against_measurements": {"summary": "Barriers for holes were compared with 18 photoemission values from three groups, mostly of simple oxides on GaN. A change of insulator within one group's values was 0.63 eV off, against 1.03 eV for predicting no change, but among the metal oxides alone it was hardly better than predicting no change. Barriers for electrons failed the same check (1.6 eV off, no better than no change), and oxynitrides, the interface's own dipole and the other properties are unchecked.", "properties": {"barrier for holes": {"bar": "missed, with an error in a change of 0.63 eV, where 0.5 was allowed and predicting no change gives 1.03", "least_change_taken_as_resolved": "0.65 eV"}}, "failed": {"barrier for electrons": "an error in a change of 1.63 eV, against a bar of 0.50 and 1.60 for predicting no change"}}, "known_limit": "Against 12 measured cases on GaN and SiC, ten of this method's conduction edges were within about 0.8 eV, as often high as low. MgO's was about 3 eV too low, and that of an oxide of Al and Ti 1.5 eV too high. So a change in the barrier for electrons between insulators was no better than predicting none.", "caveats": ["By our own rule, a cell is partly crystallised if its cations' strongest Bragg peak is over half a perfect crystal's. Glassy ones have 0.15 to 0.4 of it, and some lie between.", "The hybrid's gaps of these glasses can miss those of real films by about 2 eV either way. Silica's is 9.9 eV against a measured 8.9 (Afanas'ev and Stesmans, 2000), and MgO's barriers on GaN are 2.3 eV for holes and 0.1 for electrons, against a measured 1.2 and 2.8 (Supardan and colleagues, 2019)."], "against_photoemission": "This very pair wasn't compared. In the check's SiO₂ on GaN, the barrier for holes is within 0.1 eV of the median of 2 series of measurements (whose values span 1.2 eV). This design may miss by another amount.", "quench_ps": 13.8, "partly_crystallised": false, "strongest_bragg_peak_of_the_cations": 0.169, "barriers_ev": {"electrons": 4.21, "holes": 0.829}, "r2scan_gap_at_one_k_point_ev": 0.873, "largest_force_left_ev_angstrom": 0.053, "structure_from_learned_potential": {"lattice_angstrom": [[9.567, 5.524, 0.0], [-9.567, 5.524, 0.0], [0.0, 0.0, 47.975]], "sites_fractional": [["Ga", 0.9993, 0.5079, 0.5859], ["Ga", 0.1698, 0.8318, 0.5783], ["Ga", 0.9999, 0.9993, 0.5846], ["Ga", 0.1656, 0.3294, 0.5855], ["Ga", 0.3342, 0.6603, 0.5851], ["Ga", 0.3366, 0.1635, 0.5849], ["Ga", 0.4967, 0.4956, 0.5838], ["Ga", 0.6625, 0.8283, 0.5821], ["Ga", 0.4973, 0.9916, 0.5826], ["Ga", 0.6715, 0.3364, 0.5861], ["Ga", 0.8332, 0.6663, 0.5855], ["Ga", 0.8284, 0.1622, 0.5867], ["N", 0.1694, 0.665, 0.5714], ["N", 0.3326, 0.999, 0.5693], ["N", 0.1677, 0.1624, 0.5719], ["N", 0.3296, 0.4923, 0.5702], ["N", 0.4946, 0.8257, 0.5692], ["N", 0.5025, 0.3305, 0.5722], ["N", 0.6645, 0.6614, 0.5708], ["N", 0.8339, 0.9985, 0.5718], ["N", 0.6643, 0.1652, 0.5724], ["N", 0.8316, 0.5015, 0.5706], ["N", 0.0019, 0.8333, 0.572], ["N", 0.9975, 0.3346, 0.5743], ["Ga", 0.1673, 0.6647, 0.5301], ["Ga", 0.3343, 0.0013, 0.5292], ["Ga", 0.1674, 0.1664, 0.5309], ["Ga", 0.333, 0.4989, 0.5304], ["Ga", 0.4986, 0.8318, 0.5297], ["Ga", 0.5011, 0.3333, 0.5311], ["Ga", 0.666, 0.6653, 0.5305], ["Ga", 0.8334, 0.0003, 0.5307], ["Ga", 0.6669, 0.1673, 0.5312], ["Ga", 0.8326, 0.5001, 0.5306], ["Ga", 0.9987, 0.8332, 0.5302], ["Ga", 0.9998, 0.3336, 0.5319], ["N", 0.0, 0.5, 0.5174], ["N", 0.1667, 0.8333, 0.5174], ["N", 0.0, 0.0, 0.5174], ["N", 0.1667, 0.3333, 0.5174], ["N", 0.3333, 0.6667, 0.5174], ["N", 0.3333, 0.1667, 0.5174], ["N", 0.5, 0.5, 0.5174], ["N", 0.6667, 0.8333, 0.5174], ["N", 0.5, 0.0, 0.5174], ["N", 0.6667, 0.3333, 0.5174], ["N", 0.8333, 0.6667, 0.5174], ["N", 0.8333, 0.1667, 0.5174], ["Ga", 0.0, 0.5, 0.4766], ["Ga", 0.1667, 0.8333, 0.4766], ["Ga", 0.0, 0.0, 0.4766], ["Ga", 0.1667, 0.3333, 0.4766], ["Ga", 0.3333, 0.6667, 0.4766], ["Ga", 0.3333, 0.1667, 0.4766], ["Ga", 0.5, 0.5, 0.4766], ["Ga", 0.6667, 0.8333, 0.4766], ["Ga", 0.5, 0.0, 0.4766], ["Ga", 0.6667, 0.3333, 0.4766], ["Ga", 0.8333, 0.6667, 0.4766], ["Ga", 0.8333, 0.1667, 0.4766], ["N", 0.1667, 0.6667, 0.4632], ["N", 0.3333, 1.0, 0.4632], ["N", 0.1667, 0.1667, 0.4632], ["N", 0.3333, 0.5, 0.4632], ["N", 0.5, 0.8333, 0.4632], ["N", 0.5, 0.3333, 0.4632], ["N", 0.6667, 0.6667, 0.4632], ["N", 0.8333, 1.0, 0.4632], ["N", 0.6667, 0.1667, 0.4632], ["N", 0.8333, 0.5, 0.4632], ["N", 0.0, 0.8333, 0.4632], ["N", 1.0, 0.3333, 0.4632], ["Ga", 0.1667, 0.6667, 0.4224], ["Ga", 0.3333, 1.0, 0.4224], ["Ga", 0.1667, 0.1667, 0.4224], ["Ga", 0.3333, 0.5, 0.4224], ["Ga", 0.5, 0.8333, 0.4224], ["Ga", 0.5, 0.3333, 0.4224], ["Ga", 0.6667, 0.6667, 0.4224], ["Ga", 0.8333, 1.0, 0.4224], ["Ga", 0.6667, 0.1667, 0.4224], ["Ga", 0.8333, 0.5, 0.4224], ["Ga", 0.0, 0.8333, 0.4224], ["Ga", 1.0, 0.3333, 0.4224], ["N", 0.0, 0.5, 0.4091], ["N", 0.1667, 0.8333, 0.4091], ["N", 0.0, 0.0, 0.4091], ["N", 0.1667, 0.3333, 0.4091], ["N", 0.3333, 0.6667, 0.4091], ["N", 0.3333, 0.1667, 0.4091], ["N", 0.5, 0.5, 0.4091], ["N", 0.6667, 0.8333, 0.4091], ["N", 0.5, 0.0, 0.4091], ["N", 0.6667, 0.3333, 0.4091], ["N", 0.8333, 0.6667, 0.4091], ["N", 0.8333, 0.1667, 0.4091], ["Ga", 0.0, 0.5, 0.3683], ["Ga", 0.1667, 0.8333, 0.3683], ["Ga", 0.0, 0.0, 0.3683], ["Ga", 0.1667, 0.3333, 0.3683], ["Ga", 0.3333, 0.6667, 0.3683], ["Ga", 0.3333, 0.1667, 0.3683], ["Ga", 0.5, 0.5, 0.3683], ["Ga", 0.6667, 0.8333, 0.3683], ["Ga", 0.5, 0.0, 0.3683], ["Ga", 0.6667, 0.3333, 0.3683], ["Ga", 0.8333, 0.6667, 0.3683], ["Ga", 0.8333, 0.1667, 0.3683], ["N", 0.1667, 0.6667, 0.355], ["N", 0.3333, 1.0, 0.355], ["N", 0.1667, 0.1667, 0.355], ["N", 0.3333, 0.5, 0.355], ["N", 0.5, 0.8333, 0.355], ["N", 0.5, 0.3333, 0.355], ["N", 0.6667, 0.6667, 0.355], ["N", 0.8333, 1.0, 0.355], ["N", 0.6667, 0.1667, 0.355], ["N", 0.8333, 0.5, 0.355], ["N", 0.0, 0.8333, 0.355], ["N", 1.0, 0.3333, 0.355], ["H", 0.3333, 1.0, 0.3337], ["H", 0.1667, 0.1667, 0.3337], ["H", 0.3333, 0.5, 0.3337], ["H", 0.5, 0.8333, 0.3337], ["H", 0.6667, 0.6667, 0.3337], ["H", 0.6667, 0.1667, 0.3337], ["H", 0.8333, 0.5, 0.3337], ["H", 0.0, 0.8333, 0.3337], ["H", 1.0, 0.3333, 0.3337], ["Ga", 0.9961, 0.5101, 0.0021], ["Ga", 0.1592, 0.8324, 0.9958], ["Ga", 0.0013, 0.0093, 0.0034], ["Ga", 0.1721, 0.3356, 0.9976], ["Ga", 0.3314, 0.6684, 0.9996], ["Ga", 0.333, 0.1665, 0.999], ["Ga", 0.5019, 0.5005, 0.9993], ["Ga", 0.6712, 0.839, 0.9987], ["Ga", 0.4998, 0.9999, 0.0064], ["Ga", 0.6655, 0.333, 1.0], ["Ga", 0.844, 0.6664, 0.0028], ["Ga", 0.8323, 0.1664, 0.9995], ["N", 0.1662, 0.672, 0.0131], ["N", 0.3296, 0.9959, 0.0124], ["N", 0.1737, 0.1744, 0.0144], ["N", 0.3366, 0.5051, 0.013], ["N", 0.5015, 0.8328, 0.0133], ["N", 0.4993, 0.3326, 0.0128], ["N", 0.6727, 0.6697, 0.0111], ["N", 0.8298, 0.0021, 0.015], ["N", 0.6653, 0.1676, 0.0142], ["N", 0.8275, 0.4948, 0.0161], ["N", 0.003, 0.842, 0.0139], ["N", 0.0019, 0.339, 0.0103], ["Ga", 0.1672, 0.6684, 0.0538], ["Ga", 0.3307, 0.9991, 0.054], ["Ga", 0.1686, 0.1688, 0.0544], ["Ga", 0.3335, 0.5003, 0.0535], ["Ga", 0.5003, 0.8318, 0.0545], ["Ga", 0.4998, 0.3331, 0.0536], ["Ga", 0.6672, 0.6671, 0.0534], ["Ga", 0.8322, 0.9999, 0.0547], ["Ga", 0.6679, 0.1683, 0.0548], ["Ga", 0.8323, 0.4988, 0.0557], ["Ga", 0.0015, 0.8349, 0.0544], ["Ga", 0.001, 0.3339, 0.0531], ["N", 0.0, 0.5, 0.0675], ["N", 0.1667, 0.8333, 0.0675], ["N", 0.0, 0.0, 0.0675], ["N", 0.1667, 0.3333, 0.0675], ["N", 0.3333, 0.6667, 0.0675], ["N", 0.3333, 0.1667, 0.0675], ["N", 0.5, 0.5, 0.0675], ["N", 0.6667, 0.8333, 0.0675], ["N", 0.5, 0.0, 0.0675], ["N", 0.6667, 0.3333, 0.0675], ["N", 0.8333, 0.6667, 0.0675], ["N", 0.8333, 0.1667, 0.0675], ["Ga", 0.0, 0.5, 0.1083], ["Ga", 0.1667, 0.8333, 0.1083], ["Ga", 0.0, 0.0, 0.1083], ["Ga", 0.1667, 0.3333, 0.1083], ["Ga", 0.3333, 0.6667, 0.1083], ["Ga", 0.3333, 0.1667, 0.1083], ["Ga", 0.5, 0.5, 0.1083], ["Ga", 0.6667, 0.8333, 0.1083], ["Ga", 0.5, 0.0, 0.1083], ["Ga", 0.6667, 0.3333, 0.1083], ["Ga", 0.8333, 0.6667, 0.1083], ["Ga", 0.8333, 0.1667, 0.1083], ["N", 0.1667, 0.6667, 0.1216], ["N", 0.3333, 1.0, 0.1216], ["N", 0.1667, 0.1667, 0.1216], ["N", 0.3333, 0.5, 0.1216], ["N", 0.5, 0.8333, 0.1216], ["N", 0.5, 0.3333, 0.1216], ["N", 0.6667, 0.6667, 0.1216], ["N", 0.8333, 1.0, 0.1216], ["N", 0.6667, 0.1667, 0.1216], ["N", 0.8333, 0.5, 0.1216], ["N", 0.0, 0.8333, 0.1216], ["N", 1.0, 0.3333, 0.1216], ["Ga", 0.1667, 0.6667, 0.1624], ["Ga", 0.3333, 1.0, 0.1624], ["Ga", 0.1667, 0.1667, 0.1624], ["Ga", 0.3333, 0.5, 0.1624], ["Ga", 0.5, 0.8333, 0.1624], ["Ga", 0.5, 0.3333, 0.1624], ["Ga", 0.6667, 0.6667, 0.1624], ["Ga", 0.8333, 1.0, 0.1624], ["Ga", 0.6667, 0.1667, 0.1624], ["Ga", 0.8333, 0.5, 0.1624], ["Ga", 0.0, 0.8333, 0.1624], ["Ga", 1.0, 0.3333, 0.1624], ["N", 0.0, 0.5, 0.1758], ["N", 0.1667, 0.8333, 0.1758], ["N", 0.0, 0.0, 0.1758], ["N", 0.1667, 0.3333, 0.1758], ["N", 0.3333, 0.6667, 0.1758], ["N", 0.3333, 0.1667, 0.1758], ["N", 0.5, 0.5, 0.1758], ["N", 0.6667, 0.8333, 0.1758], ["N", 0.5, 0.0, 0.1758], ["N", 0.6667, 0.3333, 0.1758], ["N", 0.8333, 0.6667, 0.1758], ["N", 0.8333, 0.1667, 0.1758], ["Ga", 0.0, 0.5, 0.2165], ["Ga", 0.1667, 0.8333, 0.2165], ["Ga", 0.0, 0.0, 0.2165], ["Ga", 0.1667, 0.3333, 0.2165], ["Ga", 0.3333, 0.6667, 0.2165], ["Ga", 0.3333, 0.1667, 0.2165], ["Ga", 0.5, 0.5, 0.2165], ["Ga", 0.6667, 0.8333, 0.2165], ["Ga", 0.5, 0.0, 0.2165], ["Ga", 0.6667, 0.3333, 0.2165], ["Ga", 0.8333, 0.6667, 0.2165], ["Ga", 0.8333, 0.1667, 0.2165], ["N", 0.1667, 0.6667, 0.2299], ["N", 0.3333, 1.0, 0.2299], ["N", 0.1667, 0.1667, 0.2299], ["N", 0.3333, 0.5, 0.2299], ["N", 0.5, 0.8333, 0.2299], ["N", 0.5, 0.3333, 0.2299], ["N", 0.6667, 0.6667, 0.2299], ["N", 0.8333, 1.0, 0.2299], ["N", 0.6667, 0.1667, 0.2299], ["N", 0.8333, 0.5, 0.2299], ["N", 0.0, 0.8333, 0.2299], ["N", 1.0, 0.3333, 0.2299], ["H", 0.3333, 1.0, 0.2511], ["H", 0.1667, 0.1667, 0.2511], ["H", 0.3333, 0.5, 0.2511], ["H", 0.5, 0.8333, 0.2511], ["H", 0.6667, 0.6667, 0.2511], ["H", 0.6667, 0.1667, 0.2511], ["H", 0.8333, 0.5, 0.2511], ["H", 0.0, 0.8333, 0.2511], ["H", 1.0, 0.3333, 0.2511], ["O", 0.9949, 0.0009, 0.6268], ["O", 0.5723, 0.534, 0.6913], ["O", 0.7928, 0.1233, 0.6237], ["Si", 0.9289, 0.562, 0.7001], ["O", 0.142, 0.5457, 0.9231], ["O", 0.7853, 0.1427, 0.9633], ["Sr", 0.5279, 0.3429, 0.6617], ["Si", 0.2416, 0.0296, 0.9393], ["O", 0.0829, 0.68, 0.6867], ["Si", 0.5769, 0.0455, 0.6817], ["Sr", 0.8619, 0.3508, 0.7659], ["O", 0.0029, 0.0749, 0.9689], ["Si", 0.9762, 0.0026, 0.9392], ["Si", 0.8551, 0.2043, 0.6528], ["O", 0.5004, 0.4915, 0.9612], ["O", 0.2384, 0.0234, 0.7549], ["O", 0.9628, 0.8859, 0.746], ["Si", 0.9557, 0.7167, 0.9437], ["Sr", 0.6868, 0.7382, 0.7257], ["Si", 0.7412, 0.4215, 0.9341], ["O", 0.219, 0.8805, 0.6469], ["O", 0.1067, 0.4197, 0.7755], ["O", 0.9801, 0.8301, 0.6671], ["Si", 0.4839, 0.3528, 0.8961], ["O", 0.0749, 0.4873, 0.8253], ["Si", 0.1583, 0.4231, 0.8072], ["O", 0.3394, 0.1481, 0.9614], ["O", 0.1267, 0.1215, 0.72], ["O", 0.5634, 0.9066, 0.6681], ["O", 0.8435, 0.657, 0.7749], ["O", 0.9705, 0.1653, 0.6639], ["Si", 0.174, 0.9043, 0.8289], ["O", 0.3673, 0.789, 0.9112], ["Si", 0.8864, 0.8443, 0.6438], ["O", 0.3257, 0.5209, 0.8085], ["O", 0.4318, 0.9351, 0.6175], ["O", 0.4944, 0.0051, 0.877], ["O", 0.83, 0.5128, 0.6707], ["O", 0.3173, 0.704, 0.9634], ["O", 0.9764, 0.5825, 0.6191], ["O", 0.4597, 0.4701, 0.6217], ["O", 0.9154, 0.4408, 0.719], ["O", 0.6097, 0.3552, 0.9136], ["O", 0.3264, 0.0185, 0.9131], ["O", 0.5913, 0.8205, 0.8848], ["Sr", 0.4823, 0.6543, 0.8457], ["Si", 0.1655, 0.1584, 0.8052], ["Si", 0.9524, 0.7338, 0.7505], ["O", 0.6082, 0.8153, 0.6176], ["O", 0.9047, 0.8322, 0.9434], ["O", 0.1547, 0.8815, 0.9576], ["Sr", 0.5225, 0.355, 0.8304], ["O", 0.5782, 0.5515, 0.759], ["Si", 0.365, 0.5207, 0.6384], ["O", 0.1041, 0.7538, 0.7585], ["O", 0.4838, 0.6588, 0.6586], ["O", 0.609, 0.8815, 0.7473], ["O", 0.2693, 0.9143, 0.8015], ["O", 0.3605, 0.3292, 0.9177], ["O", 0.1595, 0.2791, 0.6227], ["O", 0.7361, 0.169, 0.6762], ["Si", 0.1241, 0.8327, 0.6751], ["Si", 0.3573, 0.4269, 0.9427], ["O", 0.7875, 0.5871, 0.9373], ["O", 0.6653, 0.4011, 0.7871], ["Si", 0.7304, 0.0114, 0.9433], ["O", 0.6358, 0.5948, 0.8139], ["O", 0.8733, 0.4246, 0.9184], ["O", 0.4758, 0.0856, 0.6634], ["O", 0.7068, 0.3464, 0.9636], ["Si", 0.2501, 0.893, 0.7684], ["O", 0.1189, 0.2638, 0.8192], ["Sr", 0.4746, 0.2682, 0.7548], ["O", 0.2047, 0.9547, 0.6978], ["Sr", 0.3598, 0.618, 0.7622], ["O", 0.0315, 0.7023, 0.9164], ["O", 0.9679, 0.652, 0.9742], ["O", 0.3924, 0.2301, 0.7042], ["Sr", 0.6504, 0.6947, 0.9194], ["O", 0.5312, 0.4865, 0.8767], ["O", 0.2169, 0.3605, 0.9606], ["Si", 0.2363, 0.1174, 0.6977], ["O", 0.6107, 0.0029, 0.9233], ["O", 0.4068, 0.6166, 0.7142], ["O", 0.3788, 0.8811, 0.7561], ["O", 0.3306, 0.2286, 0.7999], ["O", 0.8232, 0.7283, 0.6204], ["Si", 0.6768, 0.5551, 0.7847], ["O", 0.028, 0.5522, 0.8737], ["Si", 0.4377, 0.5487, 0.689], ["Si", 0.8645, 0.4669, 0.6405], ["O", 0.4343, 0.2163, 0.8754], ["O", 0.1052, 0.0019, 0.8205], ["O", 0.6684, 0.8616, 0.9605], ["O", 0.0806, 0.7373, 0.8345], ["O", 0.2841, 0.5793, 0.6203], ["O", 0.8552, 0.0169, 0.9231], ["Si", 0.0994, 0.0407, 0.7494], ["O", 0.3625, 0.1364, 0.622], ["O", 0.6179, 0.1351, 0.7606], ["O", 0.0823, 0.1222, 0.7748], ["O", 0.763, 0.8499, 0.6615], ["O", 0.9333, 0.3699, 0.6469], ["Si", 0.3761, 0.0486, 0.881], ["O", 0.7114, 0.3763, 0.6245], ["O", 0.3854, 0.5703, 0.926], ["O", 0.8884, 0.6612, 0.7202], ["O", 0.3118, 0.4326, 0.6679], ["O", 0.1924, 0.1383, 0.6658], ["O", 0.2633, 0.9754, 0.8567], ["Si", 0.6106, 0.8175, 0.6501], ["Si", 0.0188, 0.5535, 0.9066], ["Si", 0.5484, 0.9851, 0.7459], ["O", 0.5284, 0.0214, 0.7129], ["Si", 0.5182, 0.9006, 0.8975], ["O", 0.122, 0.0523, 0.9236], ["Si", 0.1297, 0.6235, 0.8463], ["Si", 0.3016, 0.6559, 0.9313], ["O", 0.2913, 0.6959, 0.852], ["Si", 0.0883, 0.1577, 0.6456], ["Si", 0.3705, 0.0083, 0.6371]]}, "structure_after_r2scan": {"lattice_angstrom": [[9.567, 5.524, 0.0], [-9.567, 5.524, 0.0], [0.0, 0.0, 47.975]], "sites_fractional": [["Ga", 0.0004, 0.5095, 0.5859], ["Ga", 0.1707, 0.833, 0.5793], ["Ga", 0.0013, 0.001, 0.5851], ["Ga", 0.1664, 0.3305, 0.5859], ["Ga", 0.3351, 0.6615, 0.5851], ["Ga", 0.338, 0.1647, 0.5854], ["Ga", 0.4981, 0.497, 0.5841], ["Ga", 0.6642, 0.8299, 0.5825], ["Ga", 0.4986, 0.9928, 0.583], ["Ga", 0.6732, 0.338, 0.5866], ["Ga", 0.8348, 0.6682, 0.5859], ["Ga", 0.8293, 0.1638, 0.5871], ["N", 0.1705, 0.6665, 0.5714], ["N", 0.3336, 0.9999, 0.5696], ["N", 0.1689, 0.1636, 0.5721], ["N", 0.3304, 0.4932, 0.5704], ["N", 0.4959, 0.8271, 0.5694], ["N", 0.5037, 0.3319, 0.5724], ["N", 0.6659, 0.6631, 0.5711], ["N", 0.8355, 0.0004, 0.572], ["N", 0.6655, 0.1666, 0.5725], ["N", 0.8328, 0.5032, 0.5707], ["N", 0.0031, 0.8353, 0.5721], ["N", 0.9984, 0.3359, 0.5742], ["Ga", 0.1675, 0.6652, 0.5303], ["Ga", 0.3343, 0.0013, 0.5296], ["Ga", 0.1675, 0.1666, 0.5312], ["Ga", 0.333, 0.4989, 0.5306], ["Ga", 0.4987, 0.832, 0.5299], ["Ga", 0.5012, 0.3334, 0.5314], ["Ga", 0.6662, 0.6655, 0.5307], ["Ga", 0.8337, 0.0007, 0.531], ["Ga", 0.667, 0.1676, 0.5314], ["Ga", 0.8326, 0.5003, 0.5308], ["Ga", 0.999, 0.8335, 0.5305], ["Ga", 0.9998, 0.3338, 0.5321], ["N", 0.0, 0.5, 0.5174], ["N", 0.1667, 0.8333, 0.5174], ["N", 0.0, 0.0, 0.5174], ["N", 0.1667, 0.3333, 0.5174], ["N", 0.3333, 0.6667, 0.5174], ["N", 0.3333, 0.1667, 0.5174], ["N", 0.5, 0.5, 0.5174], ["N", 0.6667, 0.8333, 0.5174], ["N", 0.5, 0.0, 0.5174], ["N", 0.6667, 0.3333, 0.5174], ["N", 0.8333, 0.6667, 0.5174], ["N", 0.8333, 0.1667, 0.5174], ["Ga", 0.0, 0.5, 0.4766], ["Ga", 0.1667, 0.8333, 0.4766], ["Ga", 0.0, 0.0, 0.4766], ["Ga", 0.1667, 0.3333, 0.4766], ["Ga", 0.3333, 0.6667, 0.4766], ["Ga", 0.3333, 0.1667, 0.4766], ["Ga", 0.5, 0.5, 0.4766], ["Ga", 0.6667, 0.8333, 0.4766], ["Ga", 0.5, 0.0, 0.4766], ["Ga", 0.6667, 0.3333, 0.4766], ["Ga", 0.8333, 0.6667, 0.4766], ["Ga", 0.8333, 0.1667, 0.4766], ["N", 0.1667, 0.6667, 0.4632], ["N", 0.3333, 1.0, 0.4632], ["N", 0.1667, 0.1667, 0.4632], ["N", 0.3333, 0.5, 0.4632], ["N", 0.5, 0.8333, 0.4632], ["N", 0.5, 0.3333, 0.4632], ["N", 0.6667, 0.6667, 0.4632], ["N", 0.8333, 1.0, 0.4632], ["N", 0.6667, 0.1667, 0.4632], ["N", 0.8333, 0.5, 0.4632], ["N", 0.0, 0.8333, 0.4632], ["N", 1.0, 0.3333, 0.4632], ["Ga", 0.1667, 0.6667, 0.4224], ["Ga", 0.3333, 1.0, 0.4224], ["Ga", 0.1667, 0.1667, 0.4224], ["Ga", 0.3333, 0.5, 0.4224], ["Ga", 0.5, 0.8333, 0.4224], ["Ga", 0.5, 0.3333, 0.4224], ["Ga", 0.6667, 0.6667, 0.4224], ["Ga", 0.8333, 1.0, 0.4224], ["Ga", 0.6667, 0.1667, 0.4224], ["Ga", 0.8333, 0.5, 0.4224], ["Ga", 0.0, 0.8333, 0.4224], ["Ga", 1.0, 0.3333, 0.4224], ["N", 0.0, 0.5, 0.4091], ["N", 0.1667, 0.8333, 0.4091], ["N", 0.0, 0.0, 0.4091], ["N", 0.1667, 0.3333, 0.4091], ["N", 0.3333, 0.6667, 0.4091], ["N", 0.3333, 0.1667, 0.4091], ["N", 0.5, 0.5, 0.4091], ["N", 0.6667, 0.8333, 0.4091], ["N", 0.5, 0.0, 0.4091], ["N", 0.6667, 0.3333, 0.4091], ["N", 0.8333, 0.6667, 0.4091], ["N", 0.8333, 0.1667, 0.4091], ["Ga", 0.0, 0.5, 0.3683], ["Ga", 0.1667, 0.8333, 0.3683], ["Ga", 0.0, 0.0, 0.3683], ["Ga", 0.1667, 0.3333, 0.3683], ["Ga", 0.3333, 0.6667, 0.3683], ["Ga", 0.3333, 0.1667, 0.3683], ["Ga", 0.5, 0.5, 0.3683], ["Ga", 0.6667, 0.8333, 0.3683], ["Ga", 0.5, 0.0, 0.3683], ["Ga", 0.6667, 0.3333, 0.3683], ["Ga", 0.8333, 0.6667, 0.3683], ["Ga", 0.8333, 0.1667, 0.3683], ["N", 0.1667, 0.6667, 0.355], ["N", 0.3333, 1.0, 0.355], ["N", 0.1667, 0.1667, 0.355], ["N", 0.3333, 0.5, 0.355], ["N", 0.5, 0.8333, 0.355], ["N", 0.5, 0.3333, 0.355], ["N", 0.6667, 0.6667, 0.355], ["N", 0.8333, 1.0, 0.355], ["N", 0.6667, 0.1667, 0.355], ["N", 0.8333, 0.5, 0.355], ["N", 0.0, 0.8333, 0.355], ["N", 1.0, 0.3333, 0.355], ["H", 0.3333, 1.0, 0.3337], ["H", 0.1667, 0.1667, 0.3337], ["H", 0.3333, 0.5, 0.3337], ["H", 0.5, 0.8333, 0.3337], ["H", 0.6667, 0.6667, 0.3337], ["H", 0.6667, 0.1667, 0.3337], ["H", 0.8333, 0.5, 0.3337], ["H", 0.0, 0.8333, 0.3337], ["H", 1.0, 0.3333, 0.3337], ["Ga", 0.9954, 0.5101, 0.0013], ["Ga", 0.1642, 0.8364, 0.9966], ["Ga", 0.0006, 0.0061, 0.0035], ["Ga", 0.1727, 0.3352, 0.9973], ["Ga", 0.3278, 0.6653, 0.999], ["Ga", 0.3333, 0.1668, 0.999], ["Ga", 0.5014, 0.4996, 0.9991], ["Ga", 0.6709, 0.8375, 0.9983], ["Ga", 0.5007, 0.0005, 0.0061], ["Ga", 0.6655, 0.3322, 0.0002], ["Ga", 0.8435, 0.6653, 0.0026], ["Ga", 0.8321, 0.1649, 0.9988], ["N", 0.1649, 0.6722, 0.0131], ["N", 0.3325, 0.9989, 0.0133], ["N", 0.1721, 0.1729, 0.0142], ["N", 0.3363, 0.5042, 0.0129], ["N", 0.4994, 0.8309, 0.0125], ["N", 0.4998, 0.3326, 0.013], ["N", 0.6724, 0.6689, 0.0112], ["N", 0.8295, 0.0009, 0.0149], ["N", 0.667, 0.1672, 0.0141], ["N", 0.8274, 0.4941, 0.0162], ["N", 0.0032, 0.839, 0.014], ["N", 0.002, 0.3388, 0.0099], ["Ga", 0.1668, 0.6683, 0.0537], ["Ga", 0.3313, 0.9997, 0.0541], ["Ga", 0.1685, 0.1688, 0.0541], ["Ga", 0.3334, 0.5001, 0.0533], ["Ga", 0.4999, 0.8314, 0.054], ["Ga", 0.4998, 0.3331, 0.0535], ["Ga", 0.6672, 0.6669, 0.0532], ["Ga", 0.8321, 0.9999, 0.0545], ["Ga", 0.6682, 0.1682, 0.0546], ["Ga", 0.8324, 0.4987, 0.0555], ["Ga", 0.0014, 0.8345, 0.0543], ["Ga", 0.001, 0.334, 0.0527], ["N", 0.0, 0.5, 0.0675], ["N", 0.1667, 0.8333, 0.0675], ["N", 0.0, 0.0, 0.0675], ["N", 0.1667, 0.3333, 0.0675], ["N", 0.3333, 0.6667, 0.0675], ["N", 0.3333, 0.1667, 0.0675], ["N", 0.5, 0.5, 0.0675], ["N", 0.6667, 0.8333, 0.0675], ["N", 0.5, 0.0, 0.0675], ["N", 0.6667, 0.3333, 0.0675], ["N", 0.8333, 0.6667, 0.0675], ["N", 0.8333, 0.1667, 0.0675], ["Ga", 0.0, 0.5, 0.1083], ["Ga", 0.1667, 0.8333, 0.1083], ["Ga", 0.0, 0.0, 0.1083], ["Ga", 0.1667, 0.3333, 0.1083], ["Ga", 0.3333, 0.6667, 0.1083], ["Ga", 0.3333, 0.1667, 0.1083], ["Ga", 0.5, 0.5, 0.1083], ["Ga", 0.6667, 0.8333, 0.1083], ["Ga", 0.5, 0.0, 0.1083], ["Ga", 0.6667, 0.3333, 0.1083], ["Ga", 0.8333, 0.6667, 0.1083], ["Ga", 0.8333, 0.1667, 0.1083], ["N", 0.1667, 0.6667, 0.1216], ["N", 0.3333, 1.0, 0.1216], ["N", 0.1667, 0.1667, 0.1216], ["N", 0.3333, 0.5, 0.1216], ["N", 0.5, 0.8333, 0.1216], ["N", 0.5, 0.3333, 0.1216], ["N", 0.6667, 0.6667, 0.1216], ["N", 0.8333, 1.0, 0.1216], ["N", 0.6667, 0.1667, 0.1216], ["N", 0.8333, 0.5, 0.1216], ["N", 0.0, 0.8333, 0.1216], ["N", 1.0, 0.3333, 0.1216], ["Ga", 0.1667, 0.6667, 0.1624], ["Ga", 0.3333, 1.0, 0.1624], ["Ga", 0.1667, 0.1667, 0.1624], ["Ga", 0.3333, 0.5, 0.1624], ["Ga", 0.5, 0.8333, 0.1624], ["Ga", 0.5, 0.3333, 0.1624], ["Ga", 0.6667, 0.6667, 0.1624], ["Ga", 0.8333, 1.0, 0.1624], ["Ga", 0.6667, 0.1667, 0.1624], ["Ga", 0.8333, 0.5, 0.1624], ["Ga", 0.0, 0.8333, 0.1624], ["Ga", 1.0, 0.3333, 0.1624], ["N", 0.0, 0.5, 0.1758], ["N", 0.1667, 0.8333, 0.1758], ["N", 0.0, 0.0, 0.1758], ["N", 0.1667, 0.3333, 0.1758], ["N", 0.3333, 0.6667, 0.1758], ["N", 0.3333, 0.1667, 0.1758], ["N", 0.5, 0.5, 0.1758], ["N", 0.6667, 0.8333, 0.1758], ["N", 0.5, 0.0, 0.1758], ["N", 0.6667, 0.3333, 0.1758], ["N", 0.8333, 0.6667, 0.1758], ["N", 0.8333, 0.1667, 0.1758], ["Ga", 0.0, 0.5, 0.2165], ["Ga", 0.1667, 0.8333, 0.2165], ["Ga", 0.0, 0.0, 0.2165], ["Ga", 0.1667, 0.3333, 0.2165], ["Ga", 0.3333, 0.6667, 0.2165], ["Ga", 0.3333, 0.1667, 0.2165], ["Ga", 0.5, 0.5, 0.2165], ["Ga", 0.6667, 0.8333, 0.2165], ["Ga", 0.5, 0.0, 0.2165], ["Ga", 0.6667, 0.3333, 0.2165], ["Ga", 0.8333, 0.6667, 0.2165], ["Ga", 0.8333, 0.1667, 0.2165], ["N", 0.1667, 0.6667, 0.2299], ["N", 0.3333, 1.0, 0.2299], ["N", 0.1667, 0.1667, 0.2299], ["N", 0.3333, 0.5, 0.2299], ["N", 0.5, 0.8333, 0.2299], ["N", 0.5, 0.3333, 0.2299], ["N", 0.6667, 0.6667, 0.2299], ["N", 0.8333, 1.0, 0.2299], ["N", 0.6667, 0.1667, 0.2299], ["N", 0.8333, 0.5, 0.2299], ["N", 0.0, 0.8333, 0.2299], ["N", 1.0, 0.3333, 0.2299], ["H", 0.3333, 1.0, 0.2511], ["H", 0.1667, 0.1667, 0.2511], ["H", 0.3333, 0.5, 0.2511], ["H", 0.5, 0.8333, 0.2511], ["H", 0.6667, 0.6667, 0.2511], ["H", 0.6667, 0.1667, 0.2511], ["H", 0.8333, 0.5, 0.2511], ["H", 0.0, 0.8333, 0.2511], ["H", 1.0, 0.3333, 0.2511], ["O", 0.998, 0.0051, 0.6272], ["O", 0.5748, 0.5432, 0.693], ["O", 0.7964, 0.1321, 0.6242], ["Si", 0.9302, 0.5687, 0.7005], ["O", 0.1423, 0.5289, 0.9174], ["O", 0.7863, 0.1328, 0.9626], ["Sr", 0.5393, 0.3547, 0.6633], ["Si", 0.2471, 0.0263, 0.9405], ["O", 0.0868, 0.6881, 0.6884], ["Si", 0.5799, 0.0506, 0.6825], ["Sr", 0.8501, 0.3436, 0.7642], ["O", 0.9966, 0.0528, 0.9681], ["Si", 0.974, 0.9843, 0.9382], ["Si", 0.8581, 0.2111, 0.6535], ["O", 0.4997, 0.485, 0.9612], ["O", 0.2373, 0.026, 0.7561], ["O", 0.967, 0.8996, 0.7432], ["Si", 0.9301, 0.6847, 0.9416], ["Sr", 0.6776, 0.7431, 0.7292], ["Si", 0.7319, 0.3959, 0.933], ["O", 0.2253, 0.8852, 0.6482], ["O", 0.0895, 0.4058, 0.7747], ["O", 0.9849, 0.835, 0.6674], ["Si", 0.4825, 0.3373, 0.8961], ["O", 0.0553, 0.4787, 0.8241], ["Si", 0.1428, 0.4172, 0.8064], ["O", 0.3421, 0.1534, 0.9615], ["O", 0.1429, 0.1418, 0.7215], ["O", 0.5693, 0.9136, 0.6686], ["O", 0.8177, 0.6858, 0.7724], ["O", 0.9719, 0.1696, 0.6645], ["Si", 0.1652, 0.8985, 0.8299], ["O", 0.3672, 0.7841, 0.9131], ["Si", 0.8906, 0.8484, 0.6442], ["O", 0.3081, 0.5249, 0.8075], ["O", 0.4367, 0.9417, 0.6181], ["O", 0.4869, 0.9945, 0.8766], ["O", 0.8347, 0.5234, 0.6704], ["O", 0.287, 0.6662, 0.9627], ["O", 0.9808, 0.5868, 0.619], ["O", 0.4652, 0.4769, 0.622], ["O", 0.9127, 0.442, 0.7179], ["O", 0.5983, 0.3181, 0.9134], ["O", 0.3336, 0.018, 0.9142], ["O", 0.5796, 0.808, 0.8834], ["Sr", 0.4605, 0.6393, 0.8452], ["Si", 0.1668, 0.1608, 0.8069], ["Si", 0.9428, 0.7441, 0.7505], ["O", 0.6148, 0.8255, 0.618], ["O", 0.8992, 0.8127, 0.9412], ["O", 0.1735, 0.8847, 0.9596], ["Sr", 0.5438, 0.3548, 0.831], ["O", 0.5506, 0.5465, 0.7604], ["Si", 0.3722, 0.5294, 0.6388], ["O", 0.0873, 0.7564, 0.7616], ["O", 0.4921, 0.6668, 0.6586], ["O", 0.6009, 0.8852, 0.7505], ["O", 0.2646, 0.9118, 0.8029], ["O", 0.3613, 0.3201, 0.9176], ["O", 0.1599, 0.2825, 0.6231], ["O", 0.7392, 0.1751, 0.6771], ["Si", 0.1291, 0.8401, 0.6762], ["Si", 0.3576, 0.4181, 0.9424], ["O", 0.7695, 0.561, 0.9337], ["O", 0.6724, 0.4172, 0.7848], ["Si", 0.7318, 0.002, 0.9423], ["O", 0.6232, 0.5887, 0.8149], ["O", 0.87, 0.4059, 0.9186], ["O", 0.4802, 0.0919, 0.6641], ["O", 0.7078, 0.3377, 0.964], ["Si", 0.241, 0.8918, 0.7698], ["O", 0.1154, 0.2645, 0.82], ["Sr", 0.4676, 0.2722, 0.7558], ["O", 0.2069, 0.9634, 0.6987], ["Sr", 0.344, 0.6113, 0.7612], ["O", 0.028, 0.6826, 0.9174], ["O", 0.9531, 0.6409, 0.9729], ["O", 0.4009, 0.2369, 0.7041], ["Sr", 0.646, 0.6857, 0.9156], ["O", 0.543, 0.478, 0.8783], ["O", 0.2171, 0.3509, 0.9605], ["Si", 0.2432, 0.1275, 0.6981], ["O", 0.6144, 0.9963, 0.922], ["O", 0.4081, 0.6314, 0.7134], ["O", 0.3644, 0.8758, 0.7559], ["O", 0.3331, 0.2324, 0.8029], ["O", 0.8269, 0.732, 0.6208], ["Si", 0.6616, 0.5605, 0.7844], ["O", 0.9994, 0.5372, 0.872], ["Si", 0.442, 0.5599, 0.6893], ["Si", 0.869, 0.4734, 0.6408], ["O", 0.4252, 0.2045, 0.8742], ["O", 0.1038, 0.0031, 0.822], ["O", 0.6663, 0.8529, 0.96], ["O", 0.0658, 0.7303, 0.8337], ["O", 0.2905, 0.587, 0.6207], ["O", 0.8546, 0.0024, 0.9223], ["Si", 0.1037, 0.05, 0.7497], ["O", 0.3636, 0.1396, 0.6225], ["O", 0.5979, 0.1334, 0.762], ["O", 0.0846, 0.1235, 0.7762], ["O", 0.769, 0.8567, 0.6617], ["O", 0.9375, 0.377, 0.6481], ["Si", 0.369, 0.0382, 0.8813], ["O", 0.7161, 0.3809, 0.6247], ["O", 0.3848, 0.5606, 0.9253], ["O", 0.8849, 0.6625, 0.7208], ["O", 0.3175, 0.4422, 0.6682], ["O", 0.1944, 0.1452, 0.6665], ["O", 0.2469, 0.9569, 0.859], ["Si", 0.6175, 0.8261, 0.6504], ["Si", 0.0107, 0.5355, 0.905], ["Si", 0.5358, 0.984, 0.7472], ["O", 0.5291, 0.022, 0.7136], ["Si", 0.5133, 0.892, 0.8972], ["O", 0.1227, 0.0385, 0.9238], ["Si", 0.1093, 0.6125, 0.8456], ["Si", 0.2941, 0.6397, 0.9299], ["O", 0.2677, 0.6798, 0.8537], ["Si", 0.0897, 0.162, 0.6461], ["Si", 0.375, 0.014, 0.6379]]}, "definitions": "The barrier for holes is the channel's valence edge less the insulator's, and that for electrons is the insulator's conduction edge less the channel's. By our own rule, the glass's valence edge passes over one filled level for every 20 anions, which in oxides usually puts it 0.2 to 0.7 eV under the highest, and with nitrogen can put it further. Its conduction edge passes over up to as many empty levels that are spread over fewer than ten atoms.", "run_times": ["r²SCAN and HSE06 on the channel's crystal (4 atoms): 11 s on 16 vCPUs (Intel Xeon).", "melt, quench and vibrations of the glass with PET-MAD, 6 runs (112 atoms): 2,653 to 2,902 s each on 4 vCPUs (AMD EPYC).", "r²SCAN relaxation of the glass in the DFT code, 6 runs (112 atoms): 242 to 534 s each on 16 vCPUs (AMD EPYC, Intel Xeon).", "levels of the glass in the DFT code, once with HSE06 and twice with dielectric-dependent PBE0, 6 runs (112 atoms): 227 to 497 s each on 16 vCPUs (AMD EPYC, Intel Xeon).", "melt and quench of the insulator on the channel with PET-MAD, 10 runs (289 atoms): 871 to 1,677 s each on 16 vCPUs (AMD EPYC, Intel Xeon).", "r²SCAN relaxation of the stack in the DFT code, 10 runs (379 atoms): 331 to 816 s each on 16 vCPUs (AMD EPYC, Intel Xeon)."]}